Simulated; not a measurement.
{"formula": "Pr2Ni2Sn", "space_group": "Immm", "property": "surface energy and work function", "of": {"face": "(0 1 1)", "termination": "half a plane of Sn, with PrNi at 1.41 Å beneath it as cut"}, "method": {"name": "r²SCAN on a slab", "program": "our DFT code", "known_error": "In our r²SCAN tests, work functions were 0.2 eV too low on average and up to 0.7 (37 faces of 16 crystals), and five elements' mean surface energies within 21% of measurement; compounds' are untested."}, "notes": ["The slab has no spin, so any moment that Ni would take up at the face is left out.", "The surface stress is rough: in our test on one face of a metal, it went from 0.8 to 1.9 N/m with the mesh and the thickness.", "The cut leaves half of one plane on each side, and a face that ends in a whole plane can have very different values.", "The cut breaks 17.6 Pr–Sn (3.37 to 3.39 Å), 8.8 Ni–Sn (2.74 Å), 8.8 Pr–Ni (3.09 Å) and 8.8 Pr–Pr (3.70 Å) bonds per nm², for the two new faces together.", "The slab is bare and stoichiometric. A learned potential (PET-OMat) chose its cut and starting positions, from which r²SCAN relaxed it. A reconstruction may have been missed, and no other thickness was tried.", "The values leave out spin–orbit coupling.", "The remaining notes are on the crystal's structure and ground state.", "Pr is calculated as trivalent, with its 4f electrons held in the core, so their moment and levels are left out. Its PAW file is pslibrary's, regenerated with an added f projector that was set by agreement with VASP.", "The ground state's values with spin–orbit coupling are our DFT code's without it, plus the changes that VASP finds in r²SCAN, since our DFT code can't add it with our PAW files that hold 4f electrons in the core."], "structure": {"cell": {"a": 4.351, "b": 5.735, "c": 8.731}, "sites": [["Pr", "4i", 0, 0, 0.2983], ["Ni", "4g", 0, 0.2895, 0], ["Sn", "2b", 0, 0.5, 0.5]], "relaxed_in": "r²SCAN", "starting_structure": "a calculated one from the Materials Project", "slab": {"atoms": 30, "thickness_A": 14.4, "surface_cell": {"a": 5.66, "b": 8.36, "gamma": 73.9}}}, "values": {"surface_energy_J_per_m2": 1.12, "work_function_eV": 3.96, "tensile_surface_stress_averaged_over_directions_N_per_m": 1.1, "outer_atoms_move_out_from_slab_middle_A": {"Sn": -0.17}}, "ground_state": {"method": "r²SCAN", "program": "our DFT code", "energy_above_hull_meV_per_atom": 48, "magnetic_order_without_4f_moments": "none"}, "notes_on_the_results": {"notes": ["Another cut of this face gives 1.13 J/m²."]}, "run_times": {"this_property": ["The learned potential PET-OMat, first guess at the structure, which DFT may not use (5 atoms): 9 s on 4 vCPUs (Intel Xeon).", "The learned potential PET-OMat, screening and relaxations of candidate slabs, 4 runs (at most 112 atoms): from 26 s (1 face) to 85 s (12 faces) on 16 vCPUs, summing to 2.9 min.", "Our DFT code, r²SCAN relaxation in a fixed cell, 6 runs (cell with vacuum): from 24 s (15 atoms, 81 k-points, 5 steps) to 67 s (30 atoms, 35 k-points, 5 steps) on 16 vCPUs (AMD EPYC), summing to 4.6 min.", "Our DFT code, r²SCAN single point, 9 runs: from 14 s (15 atoms, 169 k-points, cell with vacuum) to 91 s (40 atoms, 60 k-points, cell with vacuum) on 16 vCPUs (AMD EPYC), summing to 6.5 min.", "Our DFT code, r²SCAN single point, 2 runs (5 atoms): 36 s (1,700 k-points) and 72 s (1,950 k-points) on 4 vCPUs (AMD EPYC).", "Together these used 3.9 vCPU-hours.", "These runs were for 6 cuts of its faces together."]}}